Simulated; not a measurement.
{"formula": "CrRuIrAl", "space_group": "F-43m", "property": "a calculation that gave no result", "of": {"calculation": "magnetocrystalline anisotropy", "settings": {"functional": "r2SCAN", "self-consistent": false}}, "method": {"name": "magnetocrystalline anisotropy, for the crystal as relaxed in r²SCAN", "program": "dft"}, "notes": ["The remaining notes are on the crystal's structure and ground state.", "In an intermetallic compound, boride, carbide or silicide of a transition metal, the gap in r²SCAN can be too wide as well as too narrow.", "r²SCAN can choose the wrong magnetic order, or give one to a crystal that really has none."], "structure": {"cell": {"a": 5.977}, "sites": [["Cr", "4a", 0, 0, 0], ["Ru", "4c", 0.25, 0.25, 0.25], ["Ir", "4d", 0.75, 0.75, 0.75], ["Al", "4b", 0.5, 0.5, 0.5]], "relaxed_in": "r²SCAN", "starting_structure": "a calculated one from the Alexandria database"}, "ground_state": {"method": "r²SCAN", "program": "dft", "energy_above_hull_meV_per_atom": 0, "magnetic_order": "antiferromagnetic"}, "notes_on_the_results": {"notes": ["The anisotropy is not settled, since the spins' response to spin–orbit coupling comes out unstable. An unstable response may be the method's fault, or the calculated collinear order may be no minimum."]}, "run_times": {"this_calculation": ["r²SCAN single point with force-theorem magnetic anisotropy, stopped by an error, 3 runs (16 atoms, 75 k-points, spin-polarised): 29 to 61 s each on 16 vCPUs (Intel Xeon), summing to 2.2 min."]}}